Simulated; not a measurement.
{"formula": "C2H6AlF4N5", "space_group": "Fdd2", "property": "spin–orbit splittings at the band edges", "method": {"name": "r²SCAN with spin–orbit coupling", "program": "dft", "known_error": "In our tests on 11 semiconductors with no atom heavier than tellurium, r²SCAN's split-off energies were typically 5% under the measured ones (in Carrier and Wei, arXiv:cond-mat/0403409), while its gaps are usually too narrow, and its spin splittings have had only one test against measurement (Sakano et al., arXiv:1205.3005)."}, "notes": ["The bands, and so the gap, were made self-consistent with spin–orbit coupling, with no atom moved.", "Coordinates of k are in the reciprocal axes of the conventional cell.", "The remaining notes are on the crystal's structure and ground state.", "The gap in r²SCAN+rVV10 is typically 20 to 30% too narrow, by our tests."], "structure": {"cell": {"a": 20.472, "b": 35.799, "c": 3.597}, "sites": [["Al", "16b", 0.0668, 0.0139, 0.038], ["C", "16b", 0.0158, 0.3309, 0.8319], ["C", "16b", 0.0588, 0.3868, 0.9039], ["N", "16b", -0.001, 0.1109, 0.2375], ["N", "16b", 0.012, 0.2936, 0.8467], ["N", "16b", 0.0275, 0.146, 0.189], ["N", "16b", 0.0697, 0.35, 0.96], ["N", "16b", 0.0985, 0.4142, 0.0049], ["H", "16b", 0.0255, 0.0878, 0.1683], ["H", "16b", 0.0329, 0.2183, 0.3202], ["H", "16b", 0.0449, 0.2796, 1.0041], ["H", "16b", 0.0877, 0.4407, 0.9337], ["H", "16b", 0.1092, 0.3376, 0.0868], ["H", "16b", 0.1085, 0.1585, 0.8867], ["F", "16b", 0.0208, 0.4695, 0.5419], ["F", "16b", 0.0633, 0.0138, 0.5384], ["F", "16b", 0.0911, 0.061, 0.0472], ["F", "16b", 0.1071, 0.2429, 0.2782]], "relaxed_in": "r²SCAN+rVV10", "starting_structure": "a measured one from the Crystallography Open Database"}, "values": {"r²SCAN_gap_without_the_coupling_eV": 4.74, "r²SCAN_gap_with_the_coupling_eV": 4.74, "valence_top_at": "Γ", "conduction_bottom_at": "near k = (0.5, 0.17, 0.5)", "valence_spin_splitting_meV": 0, "valence_spin_splitting_coefficient_α_eV_Å": "under 0.05", "conduction_spin_splitting_meV": 0, "conduction_spin_splitting_coefficient_α_eV_Å": "under 0.05"}, "ground_state": {"method": "r²SCAN+rVV10", "program": "dft", "energy_above_hull_meV_per_atom": 91, "magnetic_order": "none"}, "notes_on_the_results": {"notes": ["Without the coupling, neither edge is a threefold level that lies clear of the other bands, so no split-off energy is given.", "Spins at the valence edge: the band's two branches lie within 1 meV of each other. Near Γ they have no splitting that is linear in k, or one with a coefficient under 0.05 eV Å.", "Spins at the conduction edge: the band's two branches lie within 1 meV of each other. Near the zone-boundary point k = (0.5, 0.5, 0.5) they have no splitting that is linear in k, or one with a coefficient under 0.05 eV Å."]}, "run_times": {"this_property": ["r²SCAN single point, 2 runs (72 atoms): 21 s (40 k-points) and 43 s (96 k-points) on 16 vCPUs (AMD EPYC).", "r²SCAN single point with band energies, 2 runs (72 atoms, 40 k-points): 28 s (bands at 12 k-points) and 39 s (bands at 30 k-points) on 16 vCPUs (AMD EPYC).", "r²SCAN+SOC single point with band energies (72 atoms, 40 k-points, with a search for the band edges over many further k-points): 3.2 min on 16 vCPUs (AMD EPYC).", "Together these used 87 vCPU-minutes."]}}